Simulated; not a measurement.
{"formula": "Lu5GaS9", "space_group": "P-1", "property": "orbital make-up of the electronic states", "method": {"name": "r²SCAN, with Löwdin's projections of the states", "program": "our DFT code", "known_error": "In our tests on 61 crystals, our DFT code and VASP agreed within 0.05 eV on a centre and 1 point on a share nine times in ten, but another choice of orbitals often changes a share by 10 to 60% of itself, and typically moves a centre by 0.1 eV, or by 0.3 for an early metal's d and 0.7 for a metal's p."}, "notes": ["Our DFT code projects the states on free atoms' orbitals, made orthogonal by Löwdin's method, and our own script averages over energy, so counts and shares are approximate.", "A shell's centre is the mean energy of the middle 80% of its filled states, over all its element's atoms, and its marks are the means around their 10% and 90% points. Its count includes its share of the bonds, so a formally empty shell has one too.", "Energies are from the valence-band top, and states are counted down to −12 eV, or −17 for Lu 5d, Ga 4s, Ga 4p and S 3p. A shell may have gaps between its marks, so its centre is a mean and needn't be a level. Weight in a distant band can pull a mark far out, and the centre too.", "The shares of the highest filled and the lowest empty state are means over any states that are degenerate with them. Those within 0.3 eV can differ, since a flatter band nearby can outweigh that state.", "The rest of the states lies in shells that aren't named, such as most elements' outer s, or in no orbital, as between the atoms. Most metals' empty p shells aren't projected on, so their neighbours' counts and shares take in part of that weight.", "The d shell of Lu is wide enough to take in part of the neighbours' states, so its weight in the filled states can be too high.", "r²SCAN puts Lu's filled 4f levels too high, so their centre is too shallow.", "These states are calculated without spin–orbit coupling, which would split Lu 4f.", "The remaining notes are on the crystal's structure and ground state.", "The gap in r²SCAN is typically 20 to 30% too narrow, by our tests."], "values": {"filled_shells": {"Lu 5d": {"electrons_per_atom": 1.8, "centre_eV": null, "lower_mark_eV": null, "upper_mark_eV": -1.2}, "Lu 4f": {"electrons_per_atom": 14.0, "centre_eV": -3.85, "lower_mark_eV": -4.0, "upper_mark_eV": -3.7}, "Ga 4s": {"electrons_per_atom": 0.9, "centre_eV": -7.23, "lower_mark_eV": -13.0, "upper_mark_eV": -4.4}, "Ga 4p": {"electrons_per_atom": 1.6, "centre_eV": null, "lower_mark_eV": null, "upper_mark_eV": -1.8}, "S 3p": {"electrons_per_atom": 4.7, "centre_eV": -2.03, "lower_mark_eV": -3.8, "upper_mark_eV": -0.6}}, "shares_within_0.3_eV_of_the_valence_band_top_percent": {"S 3p": 92, "Lu 5d": 5, "Lu 4f": 2, "the rest": 2}, "shares_within_0.3_eV_of_the_conduction_band_bottom_percent": {"Lu 5d": 77, "S 3p": 10, "Ga 4s": 5, "Ga 4p": 1, "the rest": 7}, "shares_of_the_highest_filled_state_percent": {"S 3p": 94, "Lu 5d": 2, "Lu 4f": 2, "the rest": 1}, "shares_of_the_lowest_empty_state_percent": {"Lu 5d": 79, "S 3p": 10, "Ga 4s": 4, "the rest": 7}}, "structure": {"cell": {"a": 7.745, "b": 10.045, "c": 10.147, "alpha": 106.29, "beta": 100.27, "gamma": 101.86}, "sites": [["Lu", "2i", 0.0358, 0.1891, 0.4565], ["Lu", "2i", 0.1375, 0.8537, 0.2227], ["Lu", "2i", 0.2486, 0.4896, 0.0101], ["Lu", "2i", 0.3097, 0.8218, 0.8782], ["Lu", "2i", 0.361, 0.1575, 0.7668], ["Ga", "2i", 0.3772, 0.5978, 0.4747], ["S", "2i", 0.0484, 0.6678, 0.9572], ["S", "2i", 0.0869, 0.9819, 0.8147], ["S", "2i", 0.1396, 0.3217, 0.7359], ["S", "2i", 0.1884, 0.6634, 0.6097], ["S", "2i", 0.2324, 0.0038, 0.4942], ["S", "2i", 0.3258, 0.3508, 0.3996], ["S", "2i", 0.3493, 0.6766, 0.2794], ["S", "2i", 0.418, 0.9923, 0.1545], ["S", "2i", 0.4801, 0.3338, 0.0393]], "relaxed_in": "r²SCAN", "starting_structure": "a measured one from the Crystallography Open Database"}, "ground_state": {"method": "r²SCAN", "program": "our DFT code", "energy_above_hull_meV_per_atom": 0, "magnetic_order": "none"}, "notes_on_the_results": {"notes": ["Part of Lu 5d lies far down, among the s bands, which pull its lower mark down to −11.8 eV, and can pull its centre too, which comes out at −3.77 eV, so neither is given as a value.", "Part of Ga 4p lies far down, among the s bands, which pull its lower mark down to −12.1 eV, and can pull its centre too, which comes out at −5.83 eV, so neither is given as a value."]}, "run_times": {"this_property": ["Our DFT code, r²SCAN single point with density of states (30 atoms, 36 k-points, 288-point k-mesh for the density of states): 3.7 min on 16 vCPUs (AMD EPYC)."]}}